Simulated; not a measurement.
{"formula": "HfNi2Cu", "space_group": "I4/mmm", "property": "optical response and colour of a metal", "method": {"name": "r²SCAN", "program": "dft", "known_error": "In our tests on 21 metals, its reflectance near 633 nm missed the measured one by 4 percentage points in the median, but by 19 to 28 in copper, TiN and AuAl₂, and in an earlier test by 38 in VN."}, "notes": ["The spectrum is that of independent particles, without local fields or spin–orbit coupling. The free electrons' damping isn't calculated, but taken as 0.1 eV. The transitions between bands are smeared by 0.1 eV, and their lifetimes, which would smooth peaks and dips, are left out.", "A reflectance is a flat surface's at normal incidence, and the colour is that of its mirror reflection in daylight. They and ε are means over polarisations. The film is free-standing and has that mean ε, and the sunlight is AM1.5G. The sphere is far smaller than the wavelength, and a value for a range is a mean over photon energy.", "r²SCAN puts the filled d bands of Cu too high, so any transitions from them begin too low, in a true metal by some tenths of an eV.", "The lowest plasmon is taken as the first energy at which ε₁ rises through zero with an ε₂ under 2, or under 5 if that zero is sharp. The strongest peak of energy loss can lie far higher. Over 8 eV ε₁ often grazes zero, so the plasmon can be many eV wide, and another zero could have counted. Its energy hasn't been tested against measurement."], "caution": "The crystal's structure or ground state is in some doubt; see the notes after the results.", "values": {"unscreened_plasma_energy_of_free_electrons_eV": 4.6, "least_unscreened_plasma_energy_over_polarisations_eV": 4.42, "polarisation_of_plasmon_and_onset": "along c", "lowest_plasmon_eV": 12.76, "interband_onset_eV": 0.49, "reflectance_percent": {"450 nm": 55, "550 nm": 55, "633 nm": 54, "650 nm": 54}, "permittivity_at_633_nm": {"ε1": 6.1, "ε2": 26}, "interband_ε2": {"0.5 eV": 1.4, "0.75 eV": 7.4, "1 eV": 19, "1.25 eV": 33, "1.5 eV": 26, "2 eV": 26, "3 eV": 16, "5 eV": 14}, "colour_CIELAB": {"L*": 79, "a*": 0, "b*": 1, "C*": 1}, "sunlight_absorbed_by_an_opaque_piece_percent": 45, "daylight_through_a_10_nm_film_percent": 18, "width_of_hyperbolic_range_eV": 0.0, "absorption_of_a_small_sphere_in_water_um2_per_um3": {"400 to 700 nm": 12, "700 to 1350 nm": 3.9}, "mean_interband_ε2_from_800_to_2500_nm": 19}, "structure": {"cell": {"a": 3.782, "c": 7.287}, "sites": [["Hf", "2a", 0, 0, 0], ["Ni", "4d", 0, 0.5, 0.25], ["Cu", "2b", 0, 0, 0.5]], "relaxed_in": "r²SCAN", "starting_structure": "a calculated one from the Alexandria database"}, "ground_state": {"method": "r²SCAN", "program": "dft", "energy_above_hull_meV_per_atom": 53, "magnetic_order": "none"}, "notes_on_the_results": {"notes": ["The free electrons' plasma energy is 4.60 eV (4.4 across c and 4.9 along c). The plasmon is given for light polarised along c, where the crystal conducts best. That polarisation's ε₁ first rises through zero at 0.81 eV, but with an ε₂ of 9.6 that is too damped to count as a plasmon. The lowest zero that is sharp, or has little loss, is the plasmon at 12.76 eV.", "Up to 8 eV, the mean ε₂ of the transitions between bands has local peaks of 33 at 1.3 eV and 15 at 4.9 eV. For light polarised along c, the ε₂ of the transitions between bands first reaches 1 at 0.49 eV. A clear window, in which it stays under 1 just above the plasmon, is looked for only where the plasmon lies under 5 eV.", "At 633 nm, depending on the polarisation, it reflects 57% across c and 50% along c, a contrast of 7 points.", "Between 0.5 and 5 eV, a small sphere of it in water absorbs with its most prominent peak at 4.44 eV, where its cross-section for each volume is 39 μm² per μm³ and ε is 0.21 + 9.7i for the polarisation that absorbs most. The sphere's plasmon needs ε₁ near −3.5 and a small ε₂.", "From 2.59 eV to 4.09 eV, ε₁ is negative for one polarisation and positive for another, and that is the widest of several such stretches. But to count as hyperbolic it has to be larger in size than ε₂ in both, and no such range is 0.05 eV wide. Within that stretch it comes nearest at 3.06 eV, where ε is −1.9 + 14i across c and 2.2 + 16i along c.", "The remaining notes are on the crystal's structure and ground state.", "Another structure of this formula, one built by analogy in space group Pmmn, lies 6 meV per atom below the crystal."]}, "run_times": {"this_property": ["r²SCAN single point with independent-particle optics (4 atoms, 1,024 k-points, 74 bands, k·p interpolation between the k-points): 36 s on 4 vCPUs (Intel Xeon)."]}}